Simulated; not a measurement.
{"material": "ZrO2 with Sc on 3.12% of the cation sites and Ta on 3.12% of the cation sites, stress-free", "series": ["Fluorite oxides with 1 Sc on cation sites and 1 Ta on cation sites, in a cell of 32 formula units, stress-free: the host changes", "ZrO2 with 1 X on cation sites and 1 Ta on cation sites, in a cell of 32 formula units, stress-free: the element X changes", "ZrO2 with 1 Sc on cation sites and 1 X on cation sites, in a cell of 32 formula units, stress-free: the element X changes", "ZrO2 with n Sc on cation sites and n Ta on cation sites, in a cell of 32 formula units, stress-free: the number n changes"], "method": "Plane-wave PAW DFT in our DFT code, with static nuclei, in a neutral periodic cell of 32 formula units, Zr30ScTaO64. Structures were searched with the learned potential PET-MAD, which also proposed the steps, and relaxed on r²SCAN+rVV10's forces at the k-point (¼, ¼, ¼). Values in r²SCAN, PBEsol and LDA are each relaxed again in that functional, on its own lattice, and HSE06's are single points on the r²SCAN+rVV10 structures. Energies, gaps and charges are taken on four k-points that include Γ, after a search for lower electronic states, which also tries spin in the main method, and in the others if the gap is narrow. A gap is between the last filled and the first empty level there, a defect's included. The smooth cutoff is centred at 570 eV, or 510 eV in HSE06. The cell's edges are free and its angles held, but for the monoclinic phase's own. The polar phase's long axis is a, its polar and spacer layers alternate along b, and its polar axis is c. Space groups are those of the pure oxides. Each phase was tested for a plateau by relaxing its atoms further, towards 0.001 eV/Å, and then its cell if they moved, and any fall of over 0.5 meV per formula unit was kept. The cations are in one fixed quasi-random arrangement. Coordinations are Hoppe's effective ones, with their weighted bond lengths. The search for the tetragonal phase leans against forms in which Hf and Zr lose their eighth bond, and of two searches for a sevenfold phase, one that keeps it whole is preferred to one that half collapses. Two cells' levels are lined up by the mean electrostatic potential at their O atoms. There is no vibrational, surface or interface energy.", "known_errors": ["The checks against measurements give mean differences, for r²SCAN+rVV10 unless another method is named. Our marks were set beforehand. A value's is in brackets, and changes between compositions or stresses have to be within 50% of their size, with 80% going the right way.", "The polar phase's lattice constants, against measured ones of HfO2 with Ce, Y or Zr and of ZrO2: 0.6% off on 16 values (mark 1%). This met our marks.", "The HSE06 gap, against a film of Hf0.5Zr0.5O2: 6% too high on 1 value (mark 10%). This met our marks.", "The tetragonal phase's energy over the monoclinic's at 0 K, against the heats of that change in hot HfO2 and ZrO2: 28% too high on 2 values (mark 30%); the change is 98% off. This missed our marks.", "Whether the dopants with which one lab found a high remanent polarisation (Y, La, Sr, Ba, Nd, Sm and Er) favour polar over monoclinic HfO2, at 6.25%, more than those with a low one (Al, Ga, In, Mg, Co and Ni): 42 of 42 pairs go the right way. This met our marks. The order within either group wasn't tested.", "Which way HfO2's phases move with more Y, Sr, Ba, Mg or Ce, against experiment: 5 of 6 go the right way. This met our marks. The wrong one is Mg's.", "Other dopants weren't checked, nor the effects of vacancies or strain.", "VASP's r²SCAN+rVV10 differs by 6% on 23 energies (of 36 meV per formula unit on average).", "In undoped crystals, on 33 energies (of 47 meV per formula unit on average), the differences from the RPA are 6% for r²SCAN+rVV10, 33% for r²SCAN, 13% for PBEsol, 35% for LDA and 50% for HSE06.", "A doped cell's stress-free phases are searched twice, the second time harder. So a lower form may remain.", "Another quasi-random arrangement of the dopants changed 84 energies between phases by 24% on average, and 28 meV per formula unit at most."], "energy_over_the_polar_phase_meV_per_formula_unit": {"monoclinic (P2₁/c)": {"r²SCAN+rVV10": -35.2, "r²SCAN": -51.3, "PBEsol": -53.6, "LDA": -40.6, "HSE06": -63.5, "methods_agree_on_the_sign": "yes"}, "antipolar orthorhombic (Pbca)": {"r²SCAN+rVV10": -14.0, "r²SCAN": -10.0, "PBEsol": -11.4, "LDA": -13.5, "HSE06": -7.4, "methods_agree_on_the_sign": "yes"}, "tetragonal (P4₂/nmc)": {"r²SCAN+rVV10": 29.5, "r²SCAN": 32.4, "PBEsol": 28.9, "LDA": 14.4, "HSE06": 33.9, "methods_agree_on_the_sign": "yes"}}, "lowest_of_these": {"r²SCAN+rVV10": "monoclinic", "r²SCAN": "monoclinic", "PBEsol": "monoclinic", "LDA": "monoclinic", "HSE06": "monoclinic"}, "r²SCAN+rVV10_over_the_polar_phase_in_two_other_quasi_random_arrangements_searched_once_meV_per_formula_unit": [{"monoclinic": -36.0, "antipolar": -14.5, "tetragonal": 28.0, "Pbcn": 97.8}, {"monoclinic": -35.9, "antipolar": -13.4, "tetragonal": 29.1}], "changes": {"from": "ZrO2, stress-free", "the monoclinic (P2₁/c) phase's energy over the polar phase's, in meV per formula unit": {"r²SCAN+rVV10": -1.0, "r²SCAN": -0.9, "PBEsol": -0.9, "LDA": -1.1, "HSE06": -0.8, "methods_agree_on_the_sign": "too close to tell"}, "the antipolar orthorhombic (Pbca) phase's energy over the polar phase's, in meV per formula unit": {"r²SCAN+rVV10": -0.2, "r²SCAN": 0.0, "PBEsol": -0.2, "LDA": -0.3, "HSE06": 0.0, "methods_agree_on_the_sign": "too close to tell"}, "the tetragonal (P4₂/nmc) phase's energy over the polar phase's, in meV per formula unit": {"r²SCAN+rVV10": 2.7, "r²SCAN": 2.0, "PBEsol": 2.9, "LDA": 4.3, "HSE06": 2.2, "methods_agree_on_the_sign": "too close to tell"}, "the polar phase's gap, in eV": {"r²SCAN+rVV10": -0.26, "r²SCAN": -0.25, "PBEsol": -0.24, "LDA": -0.27, "HSE06": -0.27, "methods_agree_on_the_sign": "yes"}, "the polar phase's last filled and first empty levels, in eV": {"HSE06": [0.04, -0.23]}}, "phases": {"polar orthorhombic (Pca2₁)": {"search": "PET-MAD relaxed 51 starts, of which 51 kept this phase, and r²SCAN+rVV10 refined 2.", "r²SCAN+rVV10": {"a_b_c_A": [5.264, 5.053, 5.076], "volume_per_cation_site_A3": 33.76, "by_element": {"Sc": {"coordination": 6.7, "bond_A": 2.163, "bader_charge_e": 2.14}, "Zr": {"coordination": 6.7, "bond_A": 2.145, "bader_charge_e": 2.69}, "Ta": {"coordination": 6.6, "bond_A": 2.044, "bader_charge_e": 3.04}, "O": {"coordination": 3.4, "bond_A": 2.14, "bader_charge_e": -1.34}}, "mean_anion_shifts_from_fluorite_A": {"tetragonal_along_a": 0.358, "polar_along_c": 0.287, "antipolar_along_c": 0.281}, "rms_shift_from_the_pure_phase_A": 0.04}, "r²SCAN": {"a_b_c_A": [5.28, 5.064, 5.091]}, "PBEsol": {"a_b_c_A": [5.251, 5.043, 5.065]}, "LDA": {"a_b_c_A": [5.207, 5.008, 5.024]}, "gap_eV": {"r²SCAN+rVV10": 4.14, "r²SCAN": 4.15, "PBEsol": 3.63, "LDA": 3.63, "HSE06": 5.25}}, "monoclinic (P2₁/c)": {"search": "PET-MAD relaxed 51 starts, of which 51 kept this phase, and r²SCAN+rVV10 refined 2.", "r²SCAN+rVV10": {"a_b_c_A": [5.288, 5.123, 5.221], "angles_deg": [90.0, 90.0, 99.2], "volume_per_cation_site_A3": 34.9, "by_element": {"Sc": {"coordination": 6.6, "bond_A": 2.156, "bader_charge_e": 2.13}, "Zr": {"coordination": 6.7, "bond_A": 2.141, "bader_charge_e": 2.68}, "Ta": {"coordination": 6.6, "bond_A": 2.044, "bader_charge_e": 3.03}, "O": {"coordination": 3.4, "bond_A": 2.138, "bader_charge_e": -1.34}}}, "r²SCAN": {"a_b_c_A": [5.324, 5.146, 5.217], "angles_deg": [90.0, 90.0, 99.4]}, "PBEsol": {"a_b_c_A": [5.289, 5.121, 5.203], "angles_deg": [90.0, 90.0, 99.6]}, "LDA": {"a_b_c_A": [5.233, 5.077, 5.174], "angles_deg": [90.0, 90.0, 99.5]}, "gap_eV": {"r²SCAN+rVV10": 4.03, "r²SCAN": 4.02, "PBEsol": 3.49, "LDA": 3.51, "HSE06": 5.1}, "last_filled_and_first_empty_levels'_shifts_from_the_polar_phase_eV": {"HSE06": [0.01, -0.14]}}, "antipolar orthorhombic (Pbca)": {"search": "PET-MAD relaxed 51 starts, of which 51 kept this phase, and r²SCAN+rVV10 refined 2.", "r²SCAN+rVV10": {"a_b_c_A": [5.252, 5.025, 5.077], "volume_per_cation_site_A3": 33.5, "by_element": {"Sc": {"coordination": 6.9, "bond_A": 2.17, "bader_charge_e": 2.14}, "Zr": {"coordination": 6.8, "bond_A": 2.148, "bader_charge_e": 2.69}, "Ta": {"coordination": 6.8, "bond_A": 2.051, "bader_charge_e": 3.04}, "O": {"coordination": 3.4, "bond_A": 2.143, "bader_charge_e": -1.34}}}, "r²SCAN": {"a_b_c_A": [5.262, 5.037, 5.092]}, "PBEsol": {"a_b_c_A": [5.241, 5.014, 5.065]}, "LDA": {"a_b_c_A": [5.203, 4.979, 5.024]}, "gap_eV": {"r²SCAN+rVV10": 4.13, "r²SCAN": 4.12, "PBEsol": 3.61, "LDA": 3.63, "HSE06": 5.24}, "last_filled_and_first_empty_levels'_shifts_from_the_polar_phase_eV": {"HSE06": [-0.12, -0.13]}}, "tetragonal (P4₂/nmc)": {"search": "PET-MAD relaxed 51 starts, of which 51 kept this phase, and r²SCAN+rVV10 refined 7.", "r²SCAN+rVV10": {"a_b_c_A": [5.2, 5.077, 5.076], "volume_per_cation_site_A3": 33.5, "by_element": {"Sc": {"coordination": 6.5, "bond_A": 2.169, "bader_charge_e": 2.14}, "Zr": {"coordination": 6.7, "bond_A": 2.154, "bader_charge_e": 2.7}, "Ta": {"coordination": 4.6, "bond_A": 1.949, "bader_charge_e": 3.0}, "O": {"coordination": 3.3, "bond_A": 2.147, "bader_charge_e": -1.34}}, "rms_shift_from_the_pure_phase_A": 0.06, "share_of_Hf_and_Zr_with_eight_bonds_of_those_that_vacancies_allow": 1}, "r²SCAN": {"a_b_c_A": [5.225, 5.088, 5.087]}, "PBEsol": {"a_b_c_A": [5.177, 5.064, 5.063]}, "LDA": {"a_b_c_A": [5.108, 5.027, 5.026]}, "gap_eV": {"r²SCAN+rVV10": 4.43, "r²SCAN": 4.44, "PBEsol": 3.94, "LDA": 3.89, "HSE06": 5.56}, "last_filled_and_first_empty_levels'_shifts_from_the_polar_phase_eV": {"HSE06": [-0.19, 0.12]}}, "non-polar orthorhombic (Pbcn)": {"search": "PET-MAD relaxed 51 starts, of which 51 kept this phase, and r²SCAN+rVV10 refined 2.", "not_found": "In r²SCAN+rVV10 it relaxed to a structure nearer to the tetragonal phase. It ended 0.06 Å rms from the pure tetragonal phase, with 0 atoms over 0.7 Å from its sites, and 2% of the way to the monoclinic phase. That end lies at +29.5 meV per formula unit from the polar phase."}}, "r²SCAN+rVV10_structure_of_the_polar_phase": {"cell_A": [[10.529, 0.0, 0.0], [0.0, 10.106, 0.0], [0.0, 0.0, 10.153]], "fractional_positions": {"Sc": "0.0159 0.0083 0.0011", "Zr": "0.0161 0.0087 0.4993; 0.9840 0.2391 0.2481; 0.9859 0.2390 0.7509; 0.0150 0.5084 0.0005; 0.0143 0.5084 0.5006; 0.9842 0.7444 0.2509; 0.9839 0.7441 0.7531; 0.2327 0.0094 0.2478; 0.2331 0.0078 0.7510; 0.2623 0.2394 0.9967; 0.2658 0.2408 0.4996; 0.2346 0.5083 0.7505; 0.2653 0.7443 0.9985; 0.2644 0.7416 0.5008; 0.5146 0.0094 0.0005; 0.5155 0.0071 0.4999; 0.4863 0.2416 0.2518; 0.4847 0.2407 0.7498; 0.5157 0.5080 0.9995; 0.5160 0.5068 0.5009; 0.4842 0.7414 0.2487; 0.4854 0.7411 0.7495; 0.7354 0.0094 0.2485; 0.7357 0.0092 0.7511; 0.7669 0.2397 0.9996; 0.7667 0.2415 0.5007; 0.7346 0.5096 0.2497; 0.7355 0.5082 0.7507; 0.7675 0.7436 0.9993; 0.7649 0.7415 0.5007", "Ta": "0.2330 0.5091 0.2496", "O": "0.1335 0.1482 0.1266; 0.1168 0.1445 0.3754; 0.1343 0.1432 0.6243; 0.1192 0.1464 0.8743; 0.0709 0.4150 0.1874; 0.1882 0.4126 0.4219; 0.0683 0.4080 0.6776; 0.1834 0.4107 0.9316; 0.1407 0.6389 0.1298; 0.1170 0.6408 0.3732; 0.1346 0.6432 0.6257; 0.1155 0.6438 0.8777; 0.0679 0.9086 0.1820; 0.1843 0.9094 0.4297; 0.0666 0.9093 0.6782; 0.1835 0.9088 0.9283; 0.3824 0.1124 0.1258; 0.3659 0.1050 0.3754; 0.3840 0.1061 0.6251; 0.3668 0.1047 0.8755; 0.3130 0.3512 0.1871; 0.4357 0.3374 0.4333; 0.3164 0.3402 0.6802; 0.4320 0.3399 0.9318; 0.3797 0.6008 0.1288; 0.3596 0.6010 0.3712; 0.3845 0.6054 0.6240; 0.3665 0.6064 0.8756; 0.3180 0.8413 0.1788; 0.4343 0.8359 0.4312; 0.3165 0.8391 0.6807; 0.4347 0.8390 0.9318; 0.6332 0.1453 0.1258; 0.6164 0.1440 0.3754; 0.6344 0.1437 0.6255; 0.6151 0.1444 0.8759; 0.5661 0.4097 0.1813; 0.6846 0.4095 0.4304; 0.5667 0.4096 0.6810; 0.6831 0.4096 0.9312; 0.6325 0.6445 0.1255; 0.6136 0.6428 0.3757; 0.6345 0.6430 0.6256; 0.6168 0.6443 0.8754; 0.5650 0.9115 0.1821; 0.6843 0.9103 0.4312; 0.5658 0.9100 0.6807; 0.6824 0.9116 0.9323; 0.8822 0.1057 0.1253; 0.8671 0.1063 0.3749; 0.8847 0.1052 0.6247; 0.8647 0.1093 0.8733; 0.8194 0.3427 0.1799; 0.9360 0.3393 0.4311; 0.8175 0.3402 0.6805; 0.9353 0.3407 0.9318; 0.8860 0.6076 0.1262; 0.8650 0.6056 0.3766; 0.8849 0.6064 0.6265; 0.8664 0.6041 0.8767; 0.8147 0.8387 0.1831; 0.9345 0.8388 0.4314; 0.8152 0.8397 0.6810; 0.9314 0.8401 0.9297"}}, "run_times": ["one phase's search with PET-MAD, and its r²SCAN+rVV10 relaxations in our DFT code, 20 runs (96 atoms): 115 to 1,418 s each on 8 vCPUs (AMD EPYC, Intel Xeon).", "tighter r²SCAN+rVV10 relaxations of the phases in our DFT code, 13 runs (96 atoms): 52 to 379 s each on 8 vCPUs (AMD EPYC, Intel Xeon).", "r²SCAN+rVV10 single points in our DFT code, with a search for lower electronic states and Bader charges (96 atoms): 1,680 s on 8 vCPUs (AMD EPYC).", "the phases, bands and saddle relaxed again in r²SCAN, in our DFT code, with steps from PET-MAD (96 atoms): 1,316 s on 8 vCPUs (AMD EPYC).", "tighter r²SCAN relaxations of the phases in our DFT code (96 atoms): 241 s on 8 vCPUs (Intel Xeon).", "r²SCAN single points in our DFT code, with a search for lower electronic states (96 atoms): 464 s on 8 vCPUs (AMD EPYC).", "the phases, bands and saddle relaxed again in PBEsol, in our DFT code, with steps from PET-MAD (96 atoms): 846 s on 8 vCPUs (AMD EPYC).", "tighter PBEsol relaxations of the phases in our DFT code (96 atoms): 150 s on 8 vCPUs (Intel Xeon).", "PBEsol single points in our DFT code, with a search for lower electronic states (96 atoms): 281 s on 8 vCPUs (Intel Xeon).", "the phases, bands and saddle relaxed again in LDA, in our DFT code, with steps from PET-MAD (96 atoms): 1,571 s on 8 vCPUs (AMD EPYC).", "tighter LDA relaxations of the phases in our DFT code (96 atoms): 226 s on 8 vCPUs (Intel Xeon).", "LDA single points in our DFT code, with a search for lower electronic states (96 atoms): 207 s on 8 vCPUs (Intel Xeon).", "HSE06 single points in our DFT code, with a search for lower electronic states (96 atoms): 4,582 s on 16 vCPUs (Intel Xeon).", "r²SCAN+rVV10 single points in our DFT code, with a search for lower electronic states (96 atoms): 178 s on 16 vCPUs (Intel Xeon 6975P-C).", "r²SCAN+rVV10 single points in our DFT code, with a search for lower electronic states, 2 runs (96 atoms): 443 to 498 s each on 8 vCPUs (Intel Xeon).", "HSE06 single points in our DFT code, with a search for lower electronic states (96 atoms): 92 s on one H100."]}